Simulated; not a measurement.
{"formula": "BaCaAu2", "space_group": "Amm2", "property": "Bader charges", "method": {"name": "r²SCAN, with Bader's analysis of the density", "program": "our DFT code", "known_error": "In our tests on over 100 crystals, our DFT code's and VASP's mean charges of an element differed by 0.01 e in the median, and by about 0.3 e at most, in perchlorates, where our DFT code's match a calculation with all the electrons."}, "notes": ["Sites are numbered by element in the order of the structure's list, and are given only where an element's atoms differ by 0.05 e or more.", "A Bader charge is not an oxidation state: in a salt it's usually smaller, and in an alloy it also counts how the atoms share the space.", "Our own script averages the atoms' charges, and gives any maximum of the density on a bond between two like atoms of a non-metal or metalloid to those atoms.", "Electrons between the atoms, as in an electride, count as an atom's unless the density has a maximum there.", "The values leave out spin–orbit coupling."], "structure": {"cell": {"a": 4.757, "b": 4.248, "c": 11.723}, "sites": [["Ba", "2a", 0, 0, 0], ["Ca", "2b", 0.5, 0, 0.2745], ["Au", "2a", 0, 0, 0.7237], ["Au", "2b", 0.5, 0, 0.5714]], "relaxed_in": "r²SCAN", "starting_structure": "a calculated one from the Alexandria database"}, "values": {"mean_charges_e": {"Ba": 1.22, "Ca": 1.4, "Au": -1.31}, "charges_of_unlike_sites_e": {"Au1": -1.34, "Au2": -1.28}, "mean_basin_volumes_Å3": {"Ba": 27.8, "Ca": 16.6, "Au": 37.0}}, "ground_state": {"method": "r²SCAN", "program": "our DFT code", "energy_above_hull_meV_per_atom": 47, "magnetic_order": "none"}, "run_times": {"this_property": ["Our DFT code, r²SCAN single point with Bader charges (4 atoms, 1,920 k-points): 91 s on 4 vCPUs (Intel Xeon)."]}}